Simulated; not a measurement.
{"step": "Hf(CH3O)(MeCp)2(NH3)* → Hf(MeCp)2(NH3)* + CH3O*", "abbreviations": {"MeCp": "methylcyclopentadienyl, C6H7"}, "face": "HfN(100)", "about": "Part of a network of reactions for the thermal atomic layer deposition of HfN on itself. The slab was cut from the crystal at rev-vdW-DF2's lattice (a = 4.529 Å), and is 6.9 Å thick, with its lowest 50% of atoms held and Hf and N outermost. In rev-vdW-DF2 it had the lowest surface energy of 6 endings with the film's own formula, of 6 low-index faces that aren't polar, each in its smallest cell. In rev-vdW-DF2's tests of this slab with Cl, CO and an adatom, a finer k-mesh than the energies' moved an energy of adsorption by up to 0.02 eV (1.1%), a wider cell (where the site was the same) by 0.01 eV (0.6%), and more held layers by 0.07 eV (3.0%), where the percentages are of those energies' mean size. Its low work function can bring the program's warning of density in the vacuum, but 7.5 Å more vacuum moved the energies of NH₃, NH₂ and Br by at most 0.001 eV (0.1% of their binding). Vibrations are taken on a rigid slab, so by the reduced mass the stretch of a bond to one of its N, other than H's, can be a quarter or more too low.", "method": "Plane-wave PAW DFT in our DFT code. rev-vdW-DF2 made the structures and vibrations, from starts that learned potentials proposed, and r²SCAN+rVV10, optB88-vdW and RPBE are single points on those structures. optB88-vdW is close kin to rev-vdW-DF2, so their agreement shows little, and RPBE has no dispersion, so it binds large fragments too weakly. A star marks what is adsorbed. Each fragment is alone in its cell on a clean face, where a film that grows is crowded and rough. Energies are electronic, with no zero-point energy unless they say so. The slab is Hf60N60, with its lowest 60 atoms held, in a cell of 1.54 nm² by 27.5 Å, with a dipole correction. Its k-mesh is 2×2 shifted for structures and 3×3 shifted for energies, which are extrapolated from a Gaussian smearing of 0.2 eV. Each energy had a search for lower electronic states. rev-vdW-DF2's also tested for a magnet, and the other methods have spin only where it found one. Wavenumbers are with the slab held still, so by the reduced mass the stretch of a bond to one of its atoms is too low, by up to about half where that atom is much the lighter. Reactants and products are each at their lowest found, and apart, from runs that aren't among those timed here. Atoms count as bonded within 1.22 times the sum of their covalent radii plus 0.1 Å, and hollows of different stacking aren't told apart.", "search": "The learned potential PET-MAD began 18 scans and 40 guesses with the bonds half made, and refined the lowest, which it also tried at 24 other places. Another learned potential climbed from 32 copies of the lowest tops. DFT tried 4 of the lowest paths, and a lower one may exist. Moves between sites and conformers are taken to be faster than the step. One calculator jumped between all these structures, which is the likely cause of any warning on its trajectory's energy.", "known_errors": ["Against 15 barriers of small molecules on Ru, Rh, Ir and NiAl, derived from measurements (three are those of functionals that match molecular beams, one of them RPBE), the mean absolute error was 0.41 eV (46% of the mean size) in rev-vdW-DF2, 0.50 (55%) in r²SCAN+rVV10, 0.35 (39%) in optB88-vdW and 0.16 (18%) in RPBE. On average rev-vdW-DF2 put the 7 from the gas 0.56 eV (77%) too low, the 5 splittings on the surface 0.29 eV (31%) too low and the 3 recombinations 0.28 eV (22%) too high. In rev-vdW-DF2, 29 differences between them of over 0.2 eV (0.87 on average) were 58% off, and 86% had the right sign. So rev-vdW-DF2 missed our pass mark (0.2 eV and 25%, with differences under 50% off and 85% right in sign). RPBE met it. Trends between faces are barely tested. No measured case had a halogen, a precursor or a large ligand, or was on Mo or a silicide.", "In all 26 whole reactions that were checked against tabulated enthalpies (of metal halides, carbonyls and RuO₄), all four methods put the way from the gaseous precursor to the film too far uphill, by a mean 1.6 to 1.9 eV a molecule (47% to 57% of the mean size). Their spread doesn't show this error, and how it's shared among the steps is unknown.", "A random 162 steps were searched again on PET-MAD alone, about three times as hard and from another seed. In rev-vdW-DF2 its top was over 0.1 eV lower (about 14% of a typical barrier) in 24, and that much higher in 11. Only 10 of the lower ones were converged saddles that lead to the products, and those were at most 0.5 eV lower.", "As a test of the program alone, VASP made r²SCAN+rVV10 single points on the same structures for 1099 steps of smaller fragments without spin. Its barriers differed from our DFT code's by a mean 0.004 eV (0.6% of their mean size), and by at most 0.03."], "outcome": "On the lowest proposed path DFT couldn't converge this step's saddle, so the barrier is only an estimate, which may be too high or too low. The top is no stationary point: DFT relaxed it with its reacting coordinates held where PET-MAD's path was highest, and with springs on any other bond within the adsorbate that was about to part. Its distances from the slab were held too, as a first relaxation slid away from that point or was otherwise unsound. ", "reaction_energy_eV": {"r²SCAN+rVV10": 0.59, "optB88-vdW": 0.76, "RPBE": 0.47, "signs": "agree"}, "in_rev-vdW-DF2": {"apart": {"Hf(CH3O)(MeCp)2(NH3)*": "Hf to 4 Hf and 1 N; C to 1 Hf (×2); O to 1 Hf; N to 1 Hf", "Hf(MeCp)2(NH3)*": "Hf to 4 Hf and 1 N; C to 1 Hf (×2); H to 1 Hf; C to 2 Hf", "CH3O*": "O to 1 Hf"}, "at_the_top": {"bonds_to_the_slab_Å": {"C13–Hf(s)": [2.48], "O32–Hf(s)": [2.1]}, "own_bonds_Å": {"Hf1–C6": 2.56, "C2–C6": 1.49, "Hf1–C7": 2.51, "C6–C7": 1.4, "Hf1–C9": 2.3, "C7–C9": 1.44, "Hf1–C11": 2.19, "C9–C11": 1.47, "Hf1–C13": 2.44, "C6–C13": 1.46, "C11–C13": 1.5, "Hf1–C19": 2.48, "C15–C19": 1.49, "Hf1–C20": 2.44, "C19–C20": 1.42, "Hf1–C22": 2.38, "C20–C22": 1.43, "Hf1–C24": 2.39, "C22–C24": 1.43, "Hf1–C26": 2.44, "C19–C26": 1.43, "C24–C26": 1.45, "C28–O32": 1.41, "Hf1–N33": 2.35}, "bader_charge_e": -0.79, "bader_charges_e": {"Hf1": 1.79, "C2": 0.01, "C6": -0.12, "C7": -0.16, "C9": -0.22, "C11": -0.26, "C13": -0.39, "C15": 0.02, "C19": -0.12, "C20": -0.14, "C22": -0.18, "C24": -0.22, "C26": -0.21, "C28": 0.51, "O32": -1.19, "N33": -1.1}, "work_function_eV": {"clean": 2.87, "with_it": 2.5}, "d_band_centre_of_the_bonded_atoms_when_clean_eV": 1.44, "largest_move_of_a_slab_atom_Å": 0.24, "wavenumbers_cm-1": "41i 26i 32 42 50 55 71 79 87 108 125 136 153 160 170 178 188 215 227 244 254 278 284 314 332 335 341 358 365 377 385 533 556 568 577 586 604 613 628 632 642 686 722 743 784 805 820 823 841 925 925 941 963 965 978 996 1001 1014 1023 1030 1033 1046 1121 1131 1150 1153 1175 1203 1214 1248 1302 1325 1333 1338 1346 1357 1370 1400 1417 1424 1427 1436 1443 1460 1475 1480 1590 1614 2769 2854 2855 2886 2891 2912 2918 2922 2968 2984 2999 3107 3114 3122 3139 3142 3153 3266 3412 3465"}}, "notes": ["Whatever has over nine atoms other than H is in a wider cell than the rest. Each energy is taken against its own cell's clean slab."], "run_times": ["a search for a fragment's poses with the learned potential PET-MAD (156 atoms): 2,213 s on 16 vCPUs (Intel Xeon).", "a search for a step's saddles with the learned potential PET-MAD (156 atoms): 3,654 s on 16 vCPUs (Intel Xeon).", "rev-vdW-DF2 search for a saddle and its ends in our DFT code, with the learned potential PET-MAD choosing the steps, 3 runs (156 atoms): 6,113 to 34,576 s each on 16 vCPUs (AMD EPYC, Intel Xeon).", "rev-vdW-DF2 relaxation of a slab in our DFT code (120 atoms): 125 s on 16 vCPUs (AMD EPYC).", "a run of our DFT code that needed more memory, 7 runs (120 to 156 atoms): 345 to 7,155 s each on 16 vCPUs (AMD EPYC, Intel Xeon).", "rev-vdW-DF2 single point on a slab in our DFT code, with a search for lower electronic states, 2 runs (120 to 156 atoms): 629 to 1,102 s each on 32 vCPUs (Intel Xeon).", "r²SCAN+rVV10 single point on a slab in our DFT code, with a search for lower electronic states, 2 runs (120 to 156 atoms): 886 to 994 s each on 16 vCPUs (Intel Xeon).", "optB88-vdW single point on a slab in our DFT code, with a search for lower electronic states, 2 runs (120 to 156 atoms): 283 to 323 s each on 16 vCPUs (Intel Xeon).", "RPBE single point on a slab in our DFT code, with a search for lower electronic states, 2 runs (120 to 156 atoms): 226 to 276 s each on 16 vCPUs (Intel Xeon).", "rev-vdW-DF2 single point on a slab in our DFT code, with a search for lower electronic states (120 atoms): 122 s on 16 vCPUs (AMD EPYC).", "searches for saddles and their ends with a learned potential, and not DFT (156 atoms): 40 s on one shared H100.", "rev-vdW-DF2 relaxation of a held top in our DFT code, with the learned potential PET-MAD choosing the steps, 2 runs (156 atoms): 855 to 2,073 s each on 16 vCPUs (Intel Xeon).", "rev-vdW-DF2 force constants of an adsorbate by finite differences in our DFT code, 6 runs (156 atoms): 1,398 to 8,725 s each on 32 vCPUs (AMD EPYC, Intel Xeon)."]}